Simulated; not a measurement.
{"material": "perovskite SrTiO₃ with 4 Ca for Sr in 8 formula units, with its cations in a quasi-random order, as a (001) film at −3% biaxial strain", "wanted": "its permittivity, soft modes and gap, as a capacitor's dielectric", "series": ["perovskite SrTiO₃ with 4 M for Sr in 8 formula units, with its cations in a quasi-random order, as a (001) film at −3% biaxial strain: M changes", "perovskite SrTiO₃ with 4 Ca for Sr in 8 formula units, with its cations in a quasi-random order, as a (001) film under biaxial strain: the strain changes"], "method": "Plane-wave PAW DFT in VASP 6.6.1 (a patched build, r10), at 0 K and without spin, in a neutral periodic cell, Sr₄Ca₄Ti₈O₂₄. It has a cutoff of 600 eV, mostly the GW potentials, a correction for Pulay stress, and 8 k-points, moved a quarter of a step off Γ. Its cations' order is the one in that cell whose pair correlations are nearest to a random alloy's. The learned potential PET-MAD searched for distortions from 33 shaken starts, and PBEsol relaxed its lowest minimum. As the cell repeats, its added Ca atoms form an endless network of sites under 4 Å apart. Each functional relaxed the atoms and the lattice itself, and went on downhill wherever a vibration at Γ was unstable, alone or with a strain, whose stiffness was taken from the learned potential. So only distortions with this cell's period were tried. The film is a bulk cell with no surfaces, which can stretch and shear out of its plane. Its strain is counted from the stress-free cell's lattice in the same functional, made cubic at its own volume, and is positive in tension. Force constants are by central differences: along all 117 directions in PBEsol, and along the soft and polar ones (19 in r²SCAN+rVV10 and 22 in the LDA) in the others, with PBEsol's between the rest. Optical permittivities and Born charges are by perturbation theory, which VASP doesn't have for meta-GGAs. So each permittivity that is labelled r²SCAN+rVV10 has that functional's structure and forces, but PBEsol's optical part and Born charges on that structure. For fields of 1 MV/cm, the atoms are relaxed at fixed strain under the field's forces on their zero-field Born charges, with the symmetry that the field leaves. Gaps are on a finer mesh through Γ. A hybrid's is for the r²SCAN+rVV10 structure, as PBEsol's gap there plus the hybrid's change from it on a coarse mesh. The dielectric-dependent hybrid is PBE0 with its share of exact exchange set to 1 over PBEsol's mean optical permittivity there.", "definitions": "Permittivities are relative and at fixed strain, for one domain with classical ions at 0 K, and have no part from moving walls, hopping defects or carriers. a, b and c are the conventional axes of the ideal perovskite structure, as this cell deforms them. Where it shears them, values along a, b and c are along the three perpendicular directions that lie nearest to them. A mean is a third of the trace. A numerical range is for every force constant being 0.1 eV/Å² stiffer or softer, and a permittivity is given as over a value where a direction that carries a dipole is too flat to resolve. The permittivity between two fields is the change in electric displacement over the change in field, each applied to the relaxed cell. An axis's soft mode is the lowest transverse vibration that gives at least a tenth of the ions' permittivity along it, or else the one that gives most. Where several give about a tenth, a slight change in the forces can change which that is. Even with no strain, a film's plane can split equal vibrations, and so their share. A negative frequency is an imaginary one. A polar distortion is one that allows a polarisation which the ions on their ideal sites wouldn't, and may be only a dopant's off-centring. Shifts are from the nearest ideal sites, less the anions' mean shift. Their polarisation has no part from the electrons, and includes that of the atoms that move around a dopant or vacancy, which isn't ferroelectricity. Space groups hold within 0.012 Å, and coordinations are Hoppe's effective ones. A cell's framework is the bonds of the cations on Ti's sites, up to 1.3 times each one's mean length. The cell counts as its phase while it keeps most of the ideal framework's bonds, gains few others, and keeps roughly its shape, so it may be tilted, distorted, or rebuilt around a dopant.", "known_errors": ["Against measurements, where the first method is judged by marks that were set beforehand. In these checks alone, a cell with any polar distortion counts as having a 1/ε of 0, since none of the measured crystals is ferroelectric.", "1/ε of titanates and KTaO₃ at room temperature, in r²SCAN+rVV10, PBEsol and the LDA: 5 values are off by a mean 46%, 61% and 32%, or with signs −43%, −61% and −12% (mark 20%). That misses. Scored again afterwards, with each polar cell's own permittivity: 5 values are off by a mean 36%, 42% and 32%, or with signs −33%, −41% and −12%.", "1/ε of rutile, titanates and BaZrO₃ under 50 K, in r²SCAN+rVV10, PBEsol and the LDA: 6 values are off by a mean 32%, 49% and 31%, or with signs −27%, −49% and −2.7% (mark 20%). That misses.", "1/ε between undoped oxides or their axes, in r²SCAN+rVV10, PBEsol and the LDA: 20 changes are off by 23%, 24% and 26% of their mean size (mark 50%); the sign is right in 20, 20 and 20 of 20 (mark 80%). That passes. Scored again afterwards, with each polar cell's own permittivity: 20 changes are off by 24%, 26% and 26% of their mean size; the sign is right in 20, 19 and 20 of 20.", "1/ε with doping or alloying, in rutile, perovskites and MgO, where Al in rutile has only a sign, in r²SCAN+rVV10, PBEsol and the LDA: 7 changes are off by 132%, 122% and 136% of their mean size (mark 50%); the sign is right in 8, 5 and 7 of 10 (mark 80%). That misses. Scored again afterwards, with each polar cell's own permittivity: 7 changes are off by 62%, 72% and 63% of their mean size; the sign is right in 8, 6 and 7 of 10.", "Whether a crystal, alloy or strained film is ferroelectric when cold, in r²SCAN+rVV10, PBEsol and the LDA: it's right in 17, 15 and 17 of 19 (mark 80%). That passes.", "Anatase's soft mode under strain, with no measurement on strained rutile, in r²SCAN+rVV10, PBEsol and the LDA: 3 changes are off by 113%, 121% and 62% of their mean size (mark 50%); the sign is right in 3, 3 and 3 of 3 (mark 100%). That misses.", "SrTiO₃'s permittivity between ±1 MV/cm at room temperature, from a fit that is probably extrapolated, and which of two directions in rutile a field lowers more, in r²SCAN+rVV10, PBEsol and the LDA: 1 value is off by 39%, 54% and 17%, or with signs 39%, 54% and 17% (mark 30%); the sign is right in 1, 1 and 1 of 1 (mark 100%). That misses.", "Undoped oxides' soft modes at room temperature, in r²SCAN+rVV10, PBEsol and the LDA: 11 values are off by a mean 17%, 27% and 15%, or with signs −14%, −27% and −9% (mark 15%). That misses.", "Lattice constants from rutile to RuO₂, IrO₂ and SnO₂, in r²SCAN+rVV10, PBEsol and the LDA: 6 changes are off by 10%, 17% and 16% of their mean size (mark 20%); the sign is right in 6, 6 and 6 of 6 (mark 100%). That passes.", "Undoped oxides' lattice constants at room temperature, in r²SCAN+rVV10, PBEsol and the LDA: 12 values are off by a mean 0.2%, 0.3% and 1.2%, or with signs −0.2%, −0.3% and −1.2% (mark 0.5%). That passes.", "Undoped oxides' optical permittivity, which for the first method is PBEsol's on its structure, in r²SCAN+rVV10, PBEsol and the LDA: 7 values are off by a mean 15%, 16% and 15%, or with signs 15%, 16% and 15% (mark 10%). That misses.", "Undoped oxides' gaps, mostly optical ones, in HSE06, the dielectric-dependent hybrid, r²SCAN+rVV10, PBEsol and the LDA: 18 values are off by a mean 8%, 6%, 29%, 42% and 40%, or with signs −2.6%, 3.0%, −29%, −42% and −40% (mark 10%); 11 changes are off by 38%, 20%, 38%, 48% and 43% of their mean size (mark 50%); the sign is right in 10, 11, 10, 9 and 10 of 11 (mark 80%). That passes.", "Undoped SrTiO₃ is slightly ferroelectric here in r²SCAN+rVV10 and PBEsol, but not in the LDA, so a change that undoes this can raise its permittivity. The real crystal isn't polar even when cold, because of its ions' quantum motion, which is left out here.", "A ferroelectric cell's permittivity is that of one frozen domain. So a dopant or strain that makes it more polar can lower it here, and yet raise it at room temperature, by bringing the Curie point nearer. No such permittivity has a check against measurements.", "A finer k-mesh moved a soft mode's force constant by up to 0.1 eV/Å² in rutile, anatase and SrTiO₃, which is about 3% of a permittivity of 100, and 30% of one of 1,000. Equivalent axes can differ by as much. Four cases were repeated whole on finer meshes, which moved their gaps by under 1%.", "In the first 63 repeats in Quantum ESPRESSO, with other potentials, PBEsol's 1/ε differed by a median 3%. Soft crystals differed more: KTaO₃'s permittivity was about 330 here and 2,500 there, and BaO's 109 and 75.", "A doped cell is one arrangement, and not an average over them. So the arrangement, and the cell's shape, can decide the sign of a change, and of a trend with the share.", "The learned potential slightly favours polar forms. Of the first 135 cells that were searched again from another seed, two ended lower, by 1 and 4 meV per formula unit. "], "doubts": ["Some of these results are doubtful; see the notes after them."], "static_permittivity_along_a_b_c": {"r²SCAN+rVV10": [46.5, 46.5], "PBEsol": [52.9, 52.9], "LDA": [47.4, 47.4]}, "optical_permittivity_along_a_b_c": {"PBEsol on the r²SCAN+rVV10 structure": [5.75, 5.75, 4.99], "PBEsol": [5.71, 5.71, 4.97], "LDA": [5.86, 5.86, 5.14]}, "normal to the film": {"static_permittivity's_numerical_range": {"r²SCAN+rVV10": [24.6, 36.3], "PBEsol": [24.2, 35.2], "LDA": [28.4, 41.9]}, "permittivity_between_fields_of_±1_MV_per_cm": {"r²SCAN+rVV10": 28.3, "PBEsol": 27.0, "LDA": 32.8}, "polarisation_gained_in_each_field_uC_per_cm2": {"r²SCAN+rVV10": [2.33, 2.49], "PBEsol": [2.25, 2.36], "LDA": [2.66, 2.97]}, "energy_stored_in_each_field_J_per_cm3": {"r²SCAN+rVV10": [1.14, 1.28], "PBEsol": [1.12, 1.2], "LDA": [1.31, 1.52]}}, "soft_mode_along_a_b_c_per_cm": {"r²SCAN+rVV10": [96, 96, 55], "PBEsol": [79, 79, 54], "LDA": [92, 92, 60]}, "its_share_of_the_ions'_permittivity": {"r²SCAN+rVV10": [0.2, 0.2, 0.43], "PBEsol": [0.27, 0.27, 0.39], "LDA": [0.19, 0.19, 0.51]}, "the_cell's_lowest_and_highest_optical_vibration_per_cm": {"PBEsol": [54, 836]}, "gap_eV": {"r²SCAN+rVV10": 2.62, "PBEsol": 2.18, "LDA": 2.29, "HSE06": 3.81, "dielectric-dependent hybrid": 3.91}, "dielectric-dependent_hybrid's_share_of_exact_exchange": 0.182, "space_group": {"r²SCAN+rVV10": "P4_2mc, with a polar distortion", "PBEsol": "P4_2mc, with a polar distortion", "LDA": "P4_2mc, with a polar distortion"}, "a_b_c_A": {"r²SCAN+rVV10": [3.752, 3.752, 4.091], "PBEsol": [3.747, 3.747, 4.096], "LDA": [3.708, 3.708, 4.023]}, "angles_deg": {"r²SCAN+rVV10": [90.0, 90.0, 90.0], "PBEsol": [90.0, 90.0, 90.0], "LDA": [90.0, 90.0, 90.0]}, "volume_per_formula_unit_A3": {"r²SCAN+rVV10": 57.58, "PBEsol": 57.51, "LDA": 55.32}, "mean_polar_shift_of_Ti_along_a_b_c_A": {"r²SCAN+rVV10": [0.0, 0.0, 0.265], "PBEsol": [0.0, 0.0, 0.276], "LDA": [0.0, 0.0, 0.242]}, "mean_angle_at_the_anions_that_join_octahedra_deg": {"r²SCAN+rVV10": 159.1, "PBEsol": 158.5, "LDA": 158.1}, "as_a_film": {"normal_along_a_b_c": [0.0, 0.0, 1.0], "mean_stress_in_the_plane_GPa": {"r²SCAN+rVV10": -6.1, "PBEsol": -5.3, "LDA": -7.0}, "energy_over_the_stress-free_cell_meV_per_formula_unit": {"r²SCAN+rVV10": 82.2, "PBEsol": 71.3, "LDA": 95.0}}, "what_explains_them_in_r²SCAN+rVV10": {"by_element": {"Sr": {"mean_bond_A": 2.647, "shortest_bond_A": 2.443, "coordination": 9.8, "largest_shift_A": 0.25, "mean_PBEsol_born_charge_along_a_b_c_e": [2.42, 2.42, 2.82]}, "Ca": {"mean_bond_A": 2.502, "shortest_bond_A": 2.32, "coordination": 8.3, "largest_shift_A": 0.65, "mean_PBEsol_born_charge_along_a_b_c_e": [2.57, 2.57, 2.56]}, "Ti": {"mean_bond_A": 1.896, "shortest_bond_A": 1.803, "coordination": 5.1, "largest_shift_A": 0.28, "mean_PBEsol_born_charge_along_a_b_c_e": [6.53, 6.53, 4.74]}, "O": {"largest_shift_A": 0.38, "mean_PBEsol_born_charge_along_a_b_c_e": [-3.01, -3.01, -2.48]}}, "framework's_bonds": {"ideal": 48, "lost": 0, "new": 0}, "valence_edge": {"over_the_mean_potential_at_the_oxygen_cores_eV": 122.32, "elements'_shares": {"O": 0.97}}, "conduction_edge": {"over_the_mean_potential_at_the_oxygen_cores_eV": 124.94, "elements'_shares": {"Ti": 0.94}}}, "changes": {"from": "perovskite SrTiO₃ with 4 Ca for Sr in 8 formula units, with its cations in a quasi-random order, as a (001) film at 0% biaxial strain", "1000 over the static permittivity normal to the film": {"r²SCAN+rVV10": 30.0, "PBEsol": 31.0, "LDA": 23.0, "methods_agree_on_the_sign": "yes"}, "1000 over the mean static permittivity": {"r²SCAN+rVV10": 22.1, "PBEsol": 15.8, "LDA": 18.2, "methods_agree_on_the_sign": "yes"}, "the permittivity between fields of ±1 MV/cm normal to the film": {"r²SCAN+rVV10": -115.7, "PBEsol": -119.0, "LDA": -87.2, "methods_agree_on_the_sign": "yes"}, "the gap, in eV": {"r²SCAN+rVV10": 0.17, "PBEsol": 0.07, "LDA": 0.21, "HSE06": 0.22, "dielectric-dependent hybrid": 0.34, "methods_agree_on_the_sign": "yes"}}, "r²SCAN+rVV10_structure": {"cell_A": [[7.503, 0.0, 0.0], [0.0, 7.503, 0.0], [0.0, 0.0, 8.182]], "fractional_positions": {"Sr": "0.0000 0.0000 0.0165; 0.0000 0.0000 0.5165; 0.0000 0.5000 0.5006; 0.5000 0.0000 0.0006", "Ca": "0.0000 0.5000 0.0661; 0.5000 0.0000 0.5661; 0.5000 0.5000 0.0051; 0.5000 0.5000 0.5051", "Ti": "0.2595 0.2444 0.2688; 0.2444 0.2595 0.7688; 0.2595 0.7556 0.2688; 0.2444 0.7405 0.7688; 0.7405 0.2444 0.2688; 0.7556 0.2595 0.7688; 0.7405 0.7556 0.2688; 0.7556 0.7405 0.7688", "O": "0.2188 0.2894 0.9862; 0.0000 0.2342 0.2659; 0.2636 0.0000 0.2059; 0.2894 0.2188 0.4862; 0.0000 0.2636 0.7059; 0.2342 0.0000 0.7659; 0.2188 0.7106 0.9862; 0.0000 0.7658 0.2659; 0.2360 0.5000 0.2742; 0.2894 0.7812 0.4862; 0.0000 0.7364 0.7059; 0.2752 0.5000 0.6998; 0.7812 0.2894 0.9862; 0.5000 0.2752 0.1998; 0.7364 0.0000 0.2059; 0.7106 0.2188 0.4862; 0.5000 0.2360 0.7742; 0.7658 0.0000 0.7659; 0.7812 0.7106 0.9862; 0.5000 0.7248 0.1998; 0.7640 0.5000 0.2742; 0.7106 0.7812 0.4862; 0.5000 0.7640 0.7742; 0.7248 0.5000 0.6998"}}, "notes_on_the_results": {"doubts": ["The dopants have one of several orientations to the film, the same at every strain. In the stress-free cell, PBEsol's permittivity is 127 normal to this plane, and 36.5 to 355 over the planes that are equivalent without dopants or distortions.", "In r²SCAN+rVV10, PBEsol and the LDA the cell is polar, so its permittivity may be a frozen ferroelectric's, and far from that at room temperature."]}, "run_times": ["a search with the learned potential PET-MAD, 2 runs (40 atoms): 141 to 148 s each on 16 vCPUs (Intel Xeon).", "PBEsol relaxation in VASP, 6 runs (40 atoms): 291 to 482 s each on 32 vCPUs (AMD EPYC, Intel Xeon).", "PBEsol forces on displaced atoms in VASP, 8 runs (40 atoms): 805 to 2,093 s each on 32 vCPUs (AMD EPYC, Intel Xeon).", "r²SCAN+rVV10 relaxation in VASP, 2 runs (40 atoms): 1,274 to 1,457 s each on 32 vCPUs (AMD EPYC).", "PBEsol permittivity and Born charges by perturbation theory in VASP, 3 runs (40 atoms): 1,720 to 2,744 s each on 32 vCPUs (AMD EPYC).", "r²SCAN+rVV10 forces on displaced atoms in VASP, 6 runs (40 atoms): 904 to 1,155 s each on 32 vCPUs (AMD EPYC, Intel Xeon).", "r²SCAN+rVV10 relaxation under constant forces in VASP, 2 runs (40 atoms): 1,306 to 1,681 s each on 32 vCPUs (AMD EPYC).", "r²SCAN+rVV10 levels on a fine mesh in VASP (40 atoms): 1,174 s on 32 vCPUs (AMD EPYC).", "PBEsol relaxation under constant forces in VASP, 2 runs (40 atoms): 418 to 486 s each on 32 vCPUs (AMD EPYC).", "PBEsol levels on a fine mesh in VASP, 3 runs (40 atoms): 286 to 616 s each on 32 vCPUs (AMD EPYC, Intel Xeon).", "LDA relaxation in VASP, 2 runs (40 atoms): 619 to 902 s each on 32 vCPUs (AMD EPYC).", "LDA forces on displaced atoms in VASP, 4 runs (40 atoms): 241 to 1,967 s each on 32 vCPUs (AMD EPYC, Intel Xeon).", "LDA permittivity and Born charges by perturbation theory in VASP (40 atoms): 2,067 s on 32 vCPUs (AMD EPYC).", "LDA relaxation under constant forces in VASP, 2 runs (40 atoms): 346 to 412 s each on 32 vCPUs (AMD EPYC).", "LDA levels on a fine mesh in VASP (40 atoms): 638 s on 32 vCPUs (AMD EPYC).", "HSE06 single point in VASP, 2 runs (40 atoms): 841 to 1,207 s each on 32 vCPUs (AMD EPYC).", "dielectric-dependent hybrid single point in VASP (40 atoms): 1,057 s on 32 vCPUs (AMD EPYC)."]}